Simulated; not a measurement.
{"material": "amorphous SiO₂/largely crystalline HfO₂ with an oxide layer of 75% Y and 25% Nb", "family": "dipole layers between amorphous silica and largely crystalline hafnia", "design": {"dopant": "Nb", "codopant": "Y", "share": 75}, "added_cations_1e14_per_cm2": {"Nb": 1.81, "Y": 5.44}, "method": "Learned potentials made this structure. NEP89 quenched the two films, and PET-MAD relaxed them, and then, with every mass set to 25 u, melted the middle of the stack at 5000 K, held it at 3200 K for 4.5 ps, cooled it to 1400 K in 9 ps and then to 100 K, and relaxed it. r²SCAN at 500 eV (PAW, Γ point, dipole correction) then relaxed it for up to 12 steps, towards 0.12 eV/Å. Atoms tagged 0 stayed where the potentials put them, and those tagged 2 moved as one body. The undoped stacks' and crystalline oxides' values were calculated beforehand in the DFT code, with the same PAW files. A threshold shift is the vacuum step of a blank, which is the same stack with a layer of HfO₂, less this stack's.", "check_against_measurements": "This method missed its check: for six elements, differences between mean shifts were 0.32 V off, where 0.25 was allowed and predicting no change gives 0.44. That supports a large change's direction, and not its size. The other quantities are unchecked. No measured shift was compared for Nb. Measured with Y alone, in other stacks: −0.14 V for 0.1 nm of its oxide, and −0.22 V for 0.7 nm (Zheng et al., IEEE Transactions on Electron Devices, 2022).", "limits": "There is no silicon channel, gate metal or fixed charge, and the layer was put at the interface by hand. The potentials have no explicit long-range electrostatics. PET-MAD's energies favour large dipoles more than r²SCAN's do, so it probably exaggerates differences between layers. The slab's free faces can set its gap. The melt's height is fixed by an assumed volume for each oxide, which the added thickness mostly repeats.", "note": "This is one small glass. Its step scatters from glass to glass by 0.6 to 1.2 V, depending on the layer, so only the mean of many is a prediction. A state's shares are as the DFT code divides it among the atoms, and another division would give other shares.", "zero_of_the_shifts": "The blank only adds HfO₂ to HfO₂, which should shift nothing, yet its vacuum step lies 0.26 ± 0.05 V from that of the stack with no layer, for an unknown cause. So the zero of these shifts is unsure by about that much, and those from the blank were mostly more negative than the measured ones.", "threshold_shift_of_all_cells_V": {"mean": -0.374, "standard_error": 0.071, "cells": 128, "mean_from_the_stack_with_no_layer": -0.109}, "r2SCAN": {"vacuum_step_hafnia_less_silica_eV": -1.529, "slab_gap_eV": 3.464, "highest_filled_state_shares": {"Si": 0.04, "O": 0.92, "Hf": 0.0, "Y": 0.04, "Nb": 0.0}, "lowest_empty_state_shares": {"Si": 0.0, "O": 0.35, "Hf": 0.05, "Y": 0.01, "Nb": 0.58}, "threshold_shift_V": 0.003, "largest_force_left_eV_per_angstrom": 0.085, "dopants": {"Nb": {"effective_coordination_number": 3.8, "oxygen_bond_angstrom": 1.864, "share_of_its_oxygens_on_Si": 0.25, "share_of_its_oxygens_on_Hf": 0.38}, "Y": {"effective_coordination_number": 5.43, "oxygen_bond_angstrom": 2.254, "share_of_its_oxygens_on_Si": 0.44, "share_of_its_oxygens_on_Hf": 0.48}}, "Si_O_Si_bridges": 42, "oxygens_on_one_Si": 12, "O_O_bonds": 0}, "structure_from_the_learned_potentials": {"cell_angstrom": [10.5, 10.5, 29.0], "elements": "Si Si O O Si O Si O Si Si O O O O O O Si O O Si O O Si O O O O O Si O O O O Si O O Si Si O O Si O Si Si O O Si Si O O O O O O Si O O O O O O O Si O O Si O Si Si O O Si O O O Hf Hf O Hf Hf O Hf Hf O O O O O O Hf O O O O O O O O O Hf Hf O O O Hf Hf O O O Hf O O O O Hf O Hf O O Hf Hf O Hf Hf Hf Hf O O O O O Hf O Hf O O O O O Hf O O O Hf O O Y Nb O Y O O O O Y O O O Y Nb O Y O Y O O", "tags": "1010111100011110001000011011000000011001111000111010100111000110000100011122122211121221221112212221211211121222212111221211212111222211212111221111111111111111111111", "positions_angstrom": [[0.993, 3.595, 11.819], [3.743, 7.962, 6.051], [4.948, 2.663, 16.059], [6.683, 7.696, 7.946], [9.578, 5.82, 11.728], [1.242, 7.779, 9.384], [7.012, 0.05, 11.573], [2.67, 5.57, 9.044], [7.82, 4.75, 7.104], [2.595, 2.684, 7.38], [5.491, 1.182, 6.217], [4.615, 2.364, 12.882], [5.563, 5.194, 12.71], [9.848, 8.766, 10.708], [5.791, 10.16, 10.568], [7.615, 5.301, 8.622], [2.109, 6.927, 8.36], [10.08, 1.79, 8.216], [6.134, 6.598, 10.417], [6.416, 6.373, 8.83], [4.412, 10.348, 8.179], [3.906, 3.559, 7.699], [4.159, 0.345, 6.643], [7.028, 1.417, 12.38], [9.727, 0.219, 12.52], [9.396, 4.462, 6.94], [7.092, 9.345, 12.745], [4.027, 1.427, 10.396], [6.806, 7.455, 6.334], [1.114, 6.364, 7.228], [6.284, 1.548, 8.714], [2.072, 2.208, 8.816], [2.573, 7.153, 5.198], [4.028, 4.717, 8.82], [5.128, 5.672, 8.167], [0.158, 3.007, 10.531], [10.114, 7.772, 9.468], [6.64, 1.864, 7.148], [7.368, 5.939, 6.078], [2.536, 5.292, 13.9], [1.507, 1.496, 13.956], [0.577, 5.146, 11.945], [9.738, 10.344, 10.961], [9.496, 8.738, 6.406], [3.752, 9.564, 5.751], [1.523, 3.654, 6.707], [3.498, 1.949, 11.85], [0.612, 1.894, 9.428], [4.58, 4.49, 10.337], [0.493, 5.216, 5.011], [8.545, 4.576, 12.065], [6.892, 3.44, 6.871], [2.439, 0.977, 12.687], [9.544, 8.254, 7.967], [1.056, 6.641, 5.636], [9.583, 6.387, 10.165], [8.238, 0.184, 10.468], [0.511, 0.478, 10.183], [3.296, 7.754, 7.615], [2.926, 1.389, 6.49], [8.011, 1.134, 6.751], [2.294, 2.408, 15.067], [5.027, 5.748, 11.305], [10.473, 7.84, 5.454], [5.292, 7.533, 5.718], [9.605, 1.288, 6.722], [10.063, 10.273, 6.341], [5.114, 0.634, 9.458], [0.107, 3.94, 6.003], [7.954, 8.522, 5.864], [10.096, 2.412, 5.614], [6.9, 9.21, 14.357], [0.783, 2.399, 20.401], [8.041, 3.817, 18.24], [2.015, 4.044, 22.172], [8.735, 0.543, 23.554], [5.263, 0.768, 16.461], [4.733, 7.549, 21.979], [3.488, 0.545, 23.564], [6.149, 2.295, 22.454], [5.786, 0.435, 18.397], [1.929, 5.785, 18.508], [9.941, 3.947, 19.816], [9.986, 4.047, 21.968], [8.847, 2.293, 20.122], [9.984, 0.546, 21.972], [4.784, 2.298, 23.93], [3.303, 9.395, 19.735], [4.734, 0.549, 21.976], [0.902, 5.795, 22.454], [3.435, 5.626, 19.857], [5.792, 7.216, 18.064], [5.571, 5.101, 15.404], [9.983, 7.546, 21.969], [2.014, 7.547, 22.174], [8.29, 9.486, 15.23], [10.032, 2.298, 23.928], [7.592, 9.296, 23.978], [7.592, 5.791, 23.983], [4.508, 6.319, 16.653], [6.149, 9.295, 22.456], [3.062, 4.958, 17.01], [7.173, 1.755, 16.786], [2.341, 2.296, 23.989], [7.258, 5.792, 18.689], [10.226, 0.69, 19.832], [6.852, 7.626, 14.856], [2.342, 9.296, 23.988], [8.612, 0.129, 18.849], [3.486, 7.545, 23.566], [7.264, 0.545, 22.162], [4.734, 4.053, 21.978], [2.014, 0.545, 22.176], [0.927, 0.749, 18.204], [0.901, 2.295, 22.457], [3.584, 2.383, 19.261], [6.829, 3.716, 16.394], [5.976, 2.294, 20.283], [10.033, 9.292, 23.928], [8.738, 7.542, 23.555], [9.971, 7.439, 19.816], [7.591, 2.293, 23.977], [4.498, 0.493, 19.884], [4.654, 4.006, 19.83], [0.9, 9.294, 22.457], [4.623, 7.644, 19.763], [7.264, 4.045, 22.164], [3.856, 6.816, 11.748], [9.963, 7.568, 15.751], [3.883, 7.418, 15.098], [7.261, 7.543, 22.17], [3.486, 4.045, 23.565], [10.033, 5.793, 23.925], [8.737, 4.043, 23.553], [0.728, 5.815, 20.308], [0.42, 9.259, 20.24], [4.784, 5.796, 23.94], [0.713, 7.398, 18.258], [2.341, 5.796, 23.985], [7.442, 1.689, 18.809], [7.802, 5.873, 16.561], [5.973, 5.859, 20.323], [4.786, 9.298, 23.934], [6.147, 5.793, 22.461], [3.296, 7.432, 18.028], [0.778, 4.08, 18.264], [10.203, 9.037, 13.869], [2.984, 6.969, 13.474], [3.419, 0.369, 17.151], [8.656, 2.535, 12.981], [0.494, 2.684, 13.141], [5.621, 4.52, 18.101], [5.686, 10.054, 14.964], [7.842, 3.674, 14.67], [7.364, 5.669, 13.768], [0.738, 0.308, 14.69], [8.772, 5.718, 19.984], [5.752, 9.242, 20.371], [4.062, 3.751, 14.324], [8.343, 7.72, 16.404], [8.461, 7.704, 18.342], [2.21, 2.357, 17.383], [2.553, 3.308, 11.608], [1.987, 9.327, 18.004], [1.536, 8.026, 13.34], [9.169, 6.901, 12.878]]}, "structure_after_r2SCAN": {"cell_angstrom": [10.5, 10.5, 29.0], "elements": "Si Si O O Si O Si O Si Si O O O O O O Si O O Si O O Si O O O O O Si O O O O Si O O Si Si O O Si O Si Si O O Si Si O O O O O O Si O O O O O O O Si O O Si O Si Si O O Si O O O Hf Hf O Hf Hf O Hf Hf O O O O O O Hf O O O O O O O O O Hf Hf O O O Hf Hf O O O Hf O O O O Hf O Hf O O Hf Hf O Hf Hf Hf Hf O O O O O Hf O Hf O O O O O Hf O O O Hf O O Y Nb O Y O O O O Y O O O Y Nb O Y O Y O O", "tags": "1010111100011110001000011011000000011001111000111010100111000110000100011122122211121221221112212221211211121222212111221211212111222211212111221111111111111111111111", "positions_angstrom": [[1.12, 3.516, 11.78], [3.743, 7.962, 6.051], [5.39, 2.587, 15.878], [6.683, 7.696, 7.946], [9.694, 5.732, 11.513], [1.284, 7.851, 9.35], [7.106, -0.082, 11.446], [2.666, 5.562, 9.042], [7.82, 4.75, 7.104], [2.595, 2.684, 7.38], [5.491, 1.182, 6.217], [4.759, 2.545, 12.774], [5.513, 5.362, 12.678], [9.837, 8.677, 10.706], [5.866, 10.054, 10.466], [7.615, 5.301, 8.622], [2.109, 6.927, 8.36], [10.08, 1.79, 8.216], [6.22, 6.6, 10.417], [6.416, 6.373, 8.83], [4.412, 10.348, 8.179], [3.906, 3.559, 7.699], [4.159, 0.345, 6.643], [7.1, 1.244, 12.317], [9.873, 0.271, 12.349], [9.396, 4.462, 6.94], [7.28, 9.137, 12.516], [4.138, 1.409, 10.365], [6.806, 7.455, 6.334], [1.114, 6.364, 7.228], [6.284, 1.548, 8.714], [2.072, 2.208, 8.816], [2.573, 7.153, 5.198], [4.028, 4.717, 8.82], [5.128, 5.672, 8.167], [0.161, 2.766, 10.633], [10.163, 7.76, 9.412], [6.64, 1.864, 7.148], [7.368, 5.939, 6.078], [2.673, 5.286, 13.709], [1.738, 1.503, 13.899], [0.672, 5.052, 11.771], [9.813, 10.27, 10.829], [9.496, 8.738, 6.406], [3.752, 9.564, 5.751], [1.523, 3.654, 6.707], [3.657, 2.01, 11.788], [0.643, 1.792, 9.402], [4.654, 4.463, 10.3], [0.493, 5.216, 5.011], [8.597, 4.53, 11.701], [6.892, 3.44, 6.871], [2.647, 1.002, 12.618], [9.544, 8.254, 7.967], [1.056, 6.641, 5.636], [9.718, 6.311, 9.975], [8.326, 0.164, 10.334], [0.587, 0.296, 9.984], [3.296, 7.754, 7.615], [2.926, 1.389, 6.49], [8.011, 1.134, 6.751], [2.629, 2.338, 14.988], [5.043, 5.772, 11.21], [10.473, 7.84, 5.454], [5.292, 7.533, 5.718], [9.605, 1.288, 6.722], [10.063, 10.273, 6.341], [5.164, 0.588, 9.432], [0.107, 3.94, 6.003], [7.954, 8.522, 5.864], [10.096, 2.412, 5.614], [7.096, 9.04, 14.128], [1.645, 2.244, 19.951], [8.774, 3.663, 17.701], [2.909, 3.921, 21.743], [9.629, 0.42, 23.125], [5.894, 0.724, 16.162], [5.627, 7.426, 21.55], [4.382, 0.422, 23.135], [7.043, 2.172, 22.024], [6.642, 0.287, 17.998], [2.796, 5.716, 18.04], [10.855, 3.825, 19.422], [10.88, 3.924, 21.539], [9.678, 2.221, 19.637], [10.878, 0.423, 21.543], [5.678, 2.176, 23.501], [4.147, 9.224, 19.504], [5.628, 0.426, 21.547], [1.796, 5.672, 22.025], [4.261, 5.506, 19.413], [6.649, 7.156, 17.619], [6.104, 5.012, 15.137], [10.877, 7.424, 21.54], [2.908, 7.424, 21.745], [8.489, 9.351, 14.966], [10.926, 2.175, 23.499], [8.486, 9.173, 23.549], [8.486, 5.668, 23.554], [5.262, 6.572, 16.102], [7.043, 9.172, 22.027], [3.833, 5.108, 16.435], [7.772, 1.651, 16.302], [3.235, 2.173, 23.56], [8.056, 5.592, 18.286], [10.965, 0.56, 19.419], [6.982, 7.501, 14.747], [3.236, 9.173, 23.559], [9.384, 0.031, 18.387], [4.38, 7.423, 23.136], [8.158, 0.422, 21.733], [5.628, 3.93, 21.549], [2.908, 0.423, 21.746], [1.623, 0.58, 17.802], [1.795, 2.172, 22.028], [4.381, 2.276, 19.003], [7.369, 3.607, 16.023], [6.847, 2.164, 19.856], [10.927, 9.169, 23.499], [9.632, 7.419, 23.126], [10.777, 7.267, 19.4], [8.485, 2.17, 23.548], [5.308, 0.363, 19.432], [5.456, 3.883, 19.467], [1.794, 9.172, 22.028], [5.506, 7.552, 19.368], [8.158, 3.922, 21.734], [3.821, 6.828, 11.426], [10.376, 7.665, 15.498], [4.22, 7.489, 14.682], [8.155, 7.42, 21.741], [4.38, 3.922, 23.136], [10.927, 5.67, 23.496], [9.631, 3.92, 23.124], [1.583, 5.703, 19.891], [1.246, 9.123, 19.779], [5.678, 5.673, 23.511], [1.497, 7.259, 17.826], [3.235, 5.673, 23.556], [8.236, 1.612, 18.335], [8.421, 5.777, 16.148], [6.827, 5.763, 19.919], [5.68, 9.175, 23.505], [7.041, 5.67, 22.032], [4.141, 7.419, 17.666], [1.665, 3.995, 17.866], [10.461, 9.086, 13.687], [3.132, 6.944, 13.216], [4.224, 0.257, 17.195], [8.818, 2.431, 12.526], [0.705, 2.684, 13.157], [6.391, 4.368, 17.785], [5.907, 9.945, 14.676], [8.197, 3.6, 14.225], [7.561, 5.585, 13.452], [0.974, 0.279, 14.561], [9.624, 5.509, 19.534], [6.647, 9.113, 19.941], [4.284, 3.871, 14.331], [8.76, 7.656, 16.171], [9.191, 7.537, 18.053], [2.909, 2.185, 17.215], [2.64, 3.27, 11.417], [2.726, 9.183, 17.834], [1.714, 8.036, 13.109], [9.32, 6.783, 12.694]]}, "run_times": ["melt and quench of 2 cells with the learned potential PET-MAD, 64 runs (166 atoms): 2,129 to 5,341 s each on 4 vCPUs (AMD EPYC, Intel Xeon).", "r²SCAN relaxation, 128 runs (166 atoms): 112 to 781 s each on 16 vCPUs (AMD EPYC, Intel Xeon).", "HSE06 single point, 4 runs (166 atoms): 390 to 720 s each on 16 vCPUs (AMD EPYC, Intel Xeon)."]}